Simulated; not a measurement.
{"property": "hyperfine couplings of a paramagnetic defect, as ESR and ENDOR would see them", "host": "wurtzite ZnO", "formula": "ZnO", "defect": "N on a site of O", "symbol": "N_O", "charge": 1, "spin_S": "1", "method": "Every coupling is calculated by DFT, and not measured, in the plane-wave PAW program VASP 6.6.1 (a patched build), with the tensors as in Szász, Hornos, Marsman and Gali (Phys. Rev. B 88, 075202). Each is under its method's name: the screened hybrid HSE06; DD-PBE0, an unscreened hybrid with a share of 1/ε∞ = 0.229 of exact exchange (with ε∞ from r²SCAN in our DFT code); the meta-GGA r²SCAN; or the GGA PBEsol. With less exact exchange a trapped carrier tends to spread further. The cell has 140 sites, on r²SCAN's lattice from our DFT code, with the Γ point alone, a cutoff of 400 eV and the PAW files N, O and Zn_GW. The starting structure and the spin came from an earlier search over sites, shapes and spins, in r²SCAN and HSE06 in our DFT code. HSE06 relaxed it at that spin, aiming at forces under 0.05 eV/Å. Each method was then made self-consistent at that one structure and spin, from HSE06's orbitals. To show the one k-point's error, which is probably smaller in the hybrids, PBEsol was also run on a 2×2×2 Monkhorst–Pack mesh. The contact term includes VASP's perturbative term for the core's polarisation at N and O, which VASP finds with a GGA's potential in every method. It leaves out the frozen core's polarisation at Zn. The calculation is scalar-relativistic, with no spin–orbit coupling, and so has no g shift and no orbital term. It has no vibrations either. Nuclear spins, moments and abundances are from EasySpin's table, after Stone (IAEA INDC(NDS)-0658 and 0650). For Zn the quadrupole moment is from Stone's later table (INDC(NDS)-0833).", "lab_check": "For nuclei other than transition-metal guests' own, the method passed its check against 73 measured couplings of 45 centres: HSE06's median error in a coupling's size was 7%, with 65 within 30%. DD-PBE0's was 7%, r²SCAN's 10% and PBEsol's 19%. HSE06's median error in 16 measured quadrupole couplings' sizes was 8%, and 58 of 71 centres had the point group of their source's model. Signs weren't checked, and many of the measured values were read from abstracts or from others' tables. Another 8 measured centres have no finished calculation.", "known_error": "In tests in HSE06 on a few centres, the largest coupling of the atom with the most spin changed by up to 7% in a cell twice as large (5 centres, in SiC, AlN, Si₃N₄ and HfO₂), by up to 3% with a higher cutoff and finer grids (9 centres), and by under 1% when relaxed further (10). In the first two of those tests, weaker couplings changed by up to 11% and 6%. All of those were at the Γ point. For five more centres in smaller cells of InGaZnO₄, In₂O₃ and ZnO, three of them at a mean-value point, the higher cutoff and finer grids changed none by over 4%. In narrower gaps the spin reaches further, and the errors are larger: for Se⁺ in Si, in PBEsol, 512 sites on a mesh changed the nearest Si's coupling by about 20%, and a weaker one by over a factor of two. Each PAW file was tested on a few small radicals or free ions, against all-electron X2C in PySCF in the same functional, with the coupling's operator by our own code. Each isotope below has VASP's error in a for the worst test with s-like spin, and for the worst with pure p or d spin, whose a comes from polarisation alone, where there was such a test. Those errors are percentages of the all-electron HSE06 value, and a positive one lies on the side away from zero. With p or d spin, much of r²SCAN's and PBEsol's difference from HSE06 in a is this error in the core's treatment, so b and the atoms' spins compare the functionals more fairly. The field gradients weren't tested in that way. Quadrupole couplings of B, Zn, Ga, Ge and In may be somewhat off. Searching 61 defects again, with three times the random moves, found a lower state at 7 of their 183 stable charges (4%).", "definitions": "Couplings are for H = S·A·I, with the state's whole spin S, and include the sign of the isotope's magnetic moment. The isotropic part a is the contact term. The axial part b is half of the dipolar principal value of largest size, so an axial tensor has a + 2b along its axis and a − b across it. At g = 2, 28.0 MHz splits a line by 1 mT. Vzz is the electric field gradient's principal value of largest size, and η is |Vxx − Vyy|/|Vzz|. In the methods other than HSE06, b and Vzz are from the principal values whose axes lie nearest to HSE06's. An atom's spin is the net spin, in electrons, of all the space that is nearer to it than to any other atom, so a vacancy's is shared among its neighbours. The parts by angular momentum are those within its PAW sphere, which misses much of a diffuse orbital and can take in some of a neighbour's. Places are in Å from the defect's middle. They and the axes are in the Cartesian frame of the primitive cell below. A small v is a vacancy.", "notes": ["In the search this charge was never the lowest, at any Fermi level in the gap, so it would be seen only out of equilibrium, as after light or irradiation."], "structure_in_HSE06": {"in_words": "One N lies on a 4-fold site of O, with 4 Zn at 2.01 to 2.25 Å.", "atoms_as_element_x_y_z_spin": ["N 0.00 0.00 0.00 1.43", "Zn 1.72 0.86 0.58 0.03", "Zn -1.73 0.87 0.56 0.03", "Zn 0.00 -2.10 0.62 0.05", "Zn -0.02 -0.06 -2.25 0.05"]}, "spin_on_all_atoms_by_element": {"HSE06": {"N": 1.43, "O": 0.4, "Zn": 0.17}, "DD-PBE0": {"N": 1.41, "O": 0.41, "Zn": 0.18}, "r²SCAN": {"N": 1.21, "O": 0.55, "Zn": 0.24}, "PBEsol": {"N": 1.02, "O": 0.66, "Zn": 0.32}, "PBEsol on the mesh": {"N": 1.05, "O": 0.63, "Zn": 0.32}}, "isotopes": {"¹⁴N": {"I": "1", "γ/2π_MHz/T": 3.078, "Q_barn": 0.02044, "natural_abundance_percent": 99.632, "tests_on_radicals": {"with s-like spin": {"all_electron_a_in_HSE06_MHz": 127, "VASP's_error_percent": {"HSE06": 2, "r²SCAN": 13, "PBEsol": 5}}, "with pure p spin": {"all_electron_a_in_HSE06_MHz": 26.2, "VASP's_error_percent": {"HSE06": 6, "r²SCAN": 67, "PBEsol": 22}}, "VASP's_error_in_b_in_HSE06_percent": 3}}, "⁶⁷Zn": {"I": "5/2", "γ/2π_MHz/T": 2.669, "Q_barn": 0.122, "natural_abundance_percent": 4.1, "tests_on_radicals": {"with s-like spin": {"all_electron_a_in_HSE06_MHz": 577, "VASP's_error_percent": {"HSE06": -2, "r²SCAN": -1, "PBEsol": 0}}, "VASP's_error_in_b_in_HSE06_percent": 3}}, "¹⁷O": {"I": "5/2", "γ/2π_MHz/T": -5.774, "Q_barn": -0.0256, "natural_abundance_percent": 0.038, "tests_on_radicals": {"with s-like spin": {"all_electron_a_in_HSE06_MHz": -275, "VASP's_error_percent": {"HSE06": 3, "r²SCAN": 15, "PBEsol": 6}}, "with pure p spin": {"all_electron_a_in_HSE06_MHz": -58.8, "VASP's_error_percent": {"HSE06": 5, "r²SCAN": 69, "PBEsol": 19}}, "VASP's_error_in_b_in_HSE06_percent": 2}}}, "about_the_shells": "No symmetry was imposed on the runs. The approximate point group has those of the crystal's operations that keep the nearby atoms within 0.07 Å (0.2 Å in a flexible network, if its bonds match), and the main spins and their couplings within 15%, in HSE06 or on a mesh if one was run. Spins and tensors are averaged over it, since the supercell and its k-point often have less symmetry than the defect. Where they split like nuclei by more than that, the group found is too low. A shell is the nuclei of one element that lie about as far from the defect's middle and whose principal values match within about 5% of the largest, by symmetry or by chance. Its values are their mean, and its place, neighbours and axis are those of one of them. Only the defect's own atoms, those with the most spin and the most strongly coupled are given, and none that lies nearly as close to the defect's image in the next cell. The values are for one frozen structure, whose spin can be gathered on fewer atoms than ESR finds. A real centre that hops or tunnels between like distortions shows their average, and one on another of the host's sites may differ.", "approximate_point_group": "C1", "shells": [{"nucleus": "¹⁴N", "count": 1, "role": "the defect's own and the one with the most spin in HSE06", "place_Å": "0.00 0.00 0.00", "neighbours": "4 Zn at 2.01 to 2.25 Å", "spin_on_each_atom": {"HSE06": 1.43, "DD-PBE0": 1.413, "r²SCAN": 1.209, "PBEsol": 1.023, "PBEsol on the mesh": 1.055}, "spin_in_its_sphere_in_HSE06": {"s": 0.03, "p": 0.95}, "isotropic_a_MHz": {"HSE06": 15.4, "DD-PBE0": 14.9, "r²SCAN": 35.0, "PBEsol": 12.8, "PBEsol on the mesh": 12.9}, "core's_part_of_a_in_HSE06_MHz": -35.3, "axial_b_MHz": {"HSE06": -17.3, "DD-PBE0": -17.1, "r²SCAN": -14.5, "PBEsol": -11.8, "PBEsol on the mesh": -12.2}, "principal_values_in_HSE06_MHz": [34.3, 31.1, -19.2], "axis_of_b_in_HSE06": "1.00 -0.01 0.05", "quadrupole_coupling_eQVzz/h_MHz": {"HSE06": -6.18, "DD-PBE0": -6.11, "r²SCAN": -4.92, "PBEsol": -4.06, "PBEsol on the mesh": -4.18}, "η_in_HSE06": 0.05}, {"nucleus": "⁶⁷Zn", "count": 2, "place_Å": "0.00 -2.10 0.62", "from_the_nearest_atom_with_the_most_spin_Å": 2.19, "neighbours": "3 O at 1.92 Å and 1 N at 2.19 Å", "spin_on_each_atom": {"HSE06": 0.051, "DD-PBE0": 0.052, "r²SCAN": 0.054, "PBEsol": 0.061, "PBEsol on the mesh": 0.063}, "spin_in_its_sphere_in_HSE06": {"s": -0.011, "p": 0.015, "d": 0.042}, "isotropic_a_MHz": {"HSE06": -24.9, "DD-PBE0": -24.8, "r²SCAN": -24.0, "PBEsol": -14.3, "PBEsol on the mesh": -14.9}, "axial_b_MHz": {"HSE06": 4.28, "DD-PBE0": 4.32, "r²SCAN": 4.14, "PBEsol": 3.96, "PBEsol on the mesh": 4.13}, "principal_values_in_HSE06_MHz": [-29.4, -28.9, -16.3], "axis_of_b_in_HSE06": "-0.01 0.94 -0.34", "quadrupole_coupling_eQVzz/h_MHz": {"HSE06": 38.4, "DD-PBE0": 38.3, "r²SCAN": 34.6, "PBEsol": 31.7, "PBEsol on the mesh": 32.5}, "η_in_HSE06": 0.07}, {"nucleus": "⁶⁷Zn", "count": 2, "place_Å": "-1.73 0.87 0.56", "from_the_nearest_atom_with_the_most_spin_Å": 2.01, "neighbours": "3 O at 1.93 to 1.96 Å and 1 N at 2.01 Å", "spin_on_each_atom": {"HSE06": 0.032, "DD-PBE0": 0.033, "r²SCAN": 0.039, "PBEsol": 0.047, "PBEsol on the mesh": 0.048}, "spin_in_its_sphere_in_HSE06": {"s": -0.009, "p": -0.002, "d": 0.041}, "isotropic_a_MHz": {"HSE06": -18.1, "DD-PBE0": -18.0, "r²SCAN": -20.5, "PBEsol": -14.2, "PBEsol on the mesh": -14.9}, "axial_b_MHz": {"HSE06": 2.37, "DD-PBE0": 2.4, "r²SCAN": 2.3, "PBEsol": 2.17, "PBEsol on the mesh": 2.35}, "principal_values_in_HSE06_MHz": [-21.4, -19.5, -13.4], "axis_of_b_in_HSE06": "0.92 -0.34 -0.18", "quadrupole_coupling_eQVzz/h_MHz": {"HSE06": 9.01, "DD-PBE0": 8.89, "r²SCAN": 6.23, "PBEsol": 4.63, "PBEsol on the mesh": 5.37}, "η_in_HSE06": 0.92}, {"nucleus": "¹⁷O", "count": 1, "place_Å": "0.00 -1.92 2.53", "from_the_nearest_atom_with_the_most_spin_Å": 3.18, "neighbours": "4 Zn at 1.92 to 2.00 Å", "spin_on_each_atom": {"HSE06": 0.047, "DD-PBE0": 0.048, "r²SCAN": 0.051, "PBEsol": 0.054, "PBEsol on the mesh": 0.055}, "spin_in_its_sphere_in_HSE06": {"s": 0.001, "p": 0.044}, "isotropic_a_MHz": {"HSE06": -3.4, "DD-PBE0": -3.21, "r²SCAN": -4.38, "PBEsol": -2.43, "PBEsol on the mesh": -2.16}, "core's_part_of_a_in_HSE06_MHz": 3.62, "axial_b_MHz": {"HSE06": -4.43, "DD-PBE0": -4.49, "r²SCAN": -4.58, "PBEsol": -4.47, "PBEsol on the mesh": -4.6}, "principal_values_in_HSE06_MHz": [-12.3, 1.05, 1.01], "axis_of_b_in_HSE06": "0.00 -0.59 0.81", "quadrupole_coupling_eQVzz/h_MHz": {"HSE06": -0.97, "DD-PBE0": -0.97, "r²SCAN": -0.76, "PBEsol": -0.66, "PBEsol on the mesh": -0.71}, "η_in_HSE06": 0.61}, {"nucleus": "¹⁷O", "count": 1, "place_Å": "-1.62 0.86 2.52", "from_the_nearest_atom_with_the_most_spin_Å": 3.12, "neighbours": "4 Zn at 1.96 to 1.99 Å", "spin_on_each_atom": {"HSE06": 0.038, "DD-PBE0": 0.038, "r²SCAN": 0.043, "PBEsol": 0.049, "PBEsol on the mesh": 0.049}, "spin_in_its_sphere_in_HSE06": {"s": 0.001, "p": 0.035}, "isotropic_a_MHz": {"HSE06": -3.49, "DD-PBE0": -3.34, "r²SCAN": -4.32, "PBEsol": -3.04, "PBEsol on the mesh": -2.59}, "core's_part_of_a_in_HSE06_MHz": 2.92, "axial_b_MHz": {"HSE06": -3.63, "DD-PBE0": -3.67, "r²SCAN": -3.97, "PBEsol": -4.08, "PBEsol on the mesh": -4.16}, "principal_values_in_HSE06_MHz": [-10.7, 0.22, 0.06], "axis_of_b_in_HSE06": "-0.45 0.24 0.86", "quadrupole_coupling_eQVzz/h_MHz": {"HSE06": -0.64, "DD-PBE0": -0.63, "r²SCAN": -0.59, "PBEsol": -0.59, "PBEsol on the mesh": -0.59}, "η_in_HSE06": 0.65}, {"nucleus": "¹⁷O", "count": 1, "place_Å": "1.62 2.71 -0.06", "from_the_nearest_atom_with_the_most_spin_Å": 3.15, "neighbours": "4 Zn at 1.96 to 1.99 Å", "spin_on_each_atom": {"HSE06": 0.038, "DD-PBE0": 0.038, "r²SCAN": 0.046, "PBEsol": 0.046, "PBEsol on the mesh": 0.048}, "spin_in_its_sphere_in_HSE06": {"s": 0.001, "p": 0.035}, "isotropic_a_MHz": {"HSE06": -2.94, "DD-PBE0": -2.79, "r²SCAN": -3.57, "PBEsol": -1.79, "PBEsol on the mesh": -1.83}, "core's_part_of_a_in_HSE06_MHz": 2.89, "axial_b_MHz": {"HSE06": -3.58, "DD-PBE0": -3.64, "r²SCAN": -4.26, "PBEsol": -4.0, "PBEsol on the mesh": -4.08}, "principal_values_in_HSE06_MHz": [-10.1, 0.72, 0.55], "axis_of_b_in_HSE06": "0.38 0.92 -0.08", "quadrupole_coupling_eQVzz/h_MHz": {"HSE06": -0.81, "DD-PBE0": -0.82, "r²SCAN": -0.84, "PBEsol": -0.78, "PBEsol on the mesh": -0.79}, "η_in_HSE06": 0.36}, {"nucleus": "¹⁷O", "count": 1, "place_Å": "-1.62 2.72 -0.06", "from_the_nearest_atom_with_the_most_spin_Å": 3.17, "neighbours": "4 Zn at 1.95 to 1.99 Å", "spin_on_each_atom": {"HSE06": 0.035, "DD-PBE0": 0.036, "r²SCAN": 0.043, "PBEsol": 0.043, "PBEsol on the mesh": 0.044}, "spin_in_its_sphere_in_HSE06": {"s": 0.001, "p": 0.033}, "isotropic_a_MHz": {"HSE06": -2.58, "DD-PBE0": -2.44, "r²SCAN": -3.09, "PBEsol": -1.43, "PBEsol on the mesh": -1.44}, "core's_part_of_a_in_HSE06_MHz": 2.71, "axial_b_MHz": {"HSE06": -3.36, "DD-PBE0": -3.42, "r²SCAN": -3.94, "PBEsol": -3.64, "PBEsol on the mesh": -3.72}, "principal_values_in_HSE06_MHz": [-9.3, 0.87, 0.69], "axis_of_b_in_HSE06": "-0.38 0.92 -0.08", "quadrupole_coupling_eQVzz/h_MHz": {"HSE06": -0.78, "DD-PBE0": -0.79, "r²SCAN": -0.8, "PBEsol": -0.73, "PBEsol on the mesh": -0.75}, "η_in_HSE06": 0.34}, {"nucleus": "¹⁷O", "count": 1, "place_Å": "1.62 0.86 2.54", "from_the_nearest_atom_with_the_most_spin_Å": 3.14, "neighbours": "4 Zn at 1.96 to 1.98 Å", "spin_on_each_atom": {"HSE06": 0.032, "DD-PBE0": 0.032, "r²SCAN": 0.036, "PBEsol": 0.041, "PBEsol on the mesh": 0.042}, "spin_in_its_sphere_in_HSE06": {"s": 0.001, "p": 0.03}, "isotropic_a_MHz": {"HSE06": -2.62, "DD-PBE0": -2.52, "r²SCAN": -3.26, "PBEsol": -2.16, "PBEsol on the mesh": -1.78}, "core's_part_of_a_in_HSE06_MHz": 2.44, "axial_b_MHz": {"HSE06": -3.09, "DD-PBE0": -3.13, "r²SCAN": -3.37, "PBEsol": -3.37, "PBEsol on the mesh": -3.5}, "principal_values_in_HSE06_MHz": [-8.8, 0.56, 0.39], "axis_of_b_in_HSE06": "0.45 0.23 0.86", "quadrupole_coupling_eQVzz/h_MHz": {"HSE06": -0.51, "DD-PBE0": -0.51, "r²SCAN": -0.47, "PBEsol": -0.47, "PBEsol on the mesh": -0.46}, "η_in_HSE06": 0.71}], "zero_field_splitting": {"about": "It's for H = D(Sz² − S(S+1)/3) + E(Sx² − Sy²), and has only the electrons' magnetic dipole interaction, in one spin-polarised determinant. That leaves out spin–orbit coupling, which matters beside heavier atoms, or where two spins share one atom or a diatomic. It isn't corrected for spin contamination, which can change it by tens of per cent. A D or an E under about 150 MHz can be wholly the supercell's, and where E is near D/3, D's sign means little. Unless symmetry makes it zero, a small E beside a large D is rough, and is given only as a bound. It missed its check against 8 measured centres in diamond, SiC and h-BN: HSE06's median error in D's size was 42%, with 6 too large, and PBEsol's was 23%.", "D_MHz": {"HSE06": 32346, "DD-PBE0": 31606, "r²SCAN": 23505, "PBEsol": 15642}, "size_of_E_MHz": {"r²SCAN": 850}, "axis_in_HSE06": "1.00 -0.01 0.05"}, "agreement_between_methods": {"about": "Each is against HSE06. The overlap is 1 − Σ|s − s′|/Σ(|s| + |s′|) over all atoms, and is 1 where their spins are the same. The counts and the mean are over the shells above that have a principal value of 5 MHz or more in HSE06, and the mean is of the changes' sizes, in the principal value whose axis lies nearest to that of HSE06's largest. DD-PBE0 has nearly HSE06's share of exact exchange in this host, so their agreement is little test.", "DD-PBE0": {"overlap_of_the_atoms'_spins": 0.99, "shells_with_the_same_sign_of_a": "8 of 8", "same_strongest_shell": true, "mean_change_in_the_largest_principal_value_percent": 1}, "r²SCAN": {"overlap_of_the_atoms'_spins": 0.89, "shells_with_the_same_sign_of_a": "8 of 8", "same_strongest_shell": true, "mean_change_in_the_largest_principal_value_percent": 19}, "PBEsol": {"overlap_of_the_atoms'_spins": 0.8, "shells_with_the_same_sign_of_a": "8 of 8", "same_strongest_shell": true, "mean_change_in_the_largest_principal_value_percent": 11}}, "host_crystal": {"space_group": "P6_3mc", "primitive_cell_Å": ["3.2354 0.0000 0.0000", "-1.6177 2.8020 0.0000", "0.0000 0.0000 5.2115"], "supercell_matrix": [[2, 4, -1], [1, -3, -1], [-4, -3, -1]], "nearest_image_Å": 12.4}, "run_times": ["a rough start in PBEsol or PBEsol+U, an HSE06 relaxation, and the couplings in HSE06 and then in the three other methods, and in PBEsol on a mesh, in VASP (140 atoms): 4,801 s on 32 vCPUs (AMD EPYC)."]}